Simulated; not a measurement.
{"formula": "Na2Mn2Si2O7", "space_group": "P2_1/c", "property": "Bader charges", "method": {"name": "r²SCAN+U (U = 1.7 eV on Mn), with Bader's analysis of the density", "program": "our DFT code", "known_error": "In our tests on over 100 crystals, our DFT code's and VASP's mean charges of an element differed by 0.01 e in the median, and by about 0.3 e at most, in perchlorates, where our DFT code's match a calculation with all the electrons."}, "notes": ["Sites are numbered by element in the order of the structure's list, and are given only where an element's atoms differ by 0.05 e or more.", "A Bader charge is not an oxidation state: in a salt it's usually smaller, and in an alloy it also counts how the atoms share the space.", "Our own script averages the atoms' charges, and gives any maximum of the density on a bond between two like atoms of a non-metal or metalloid to those atoms.", "The remaining notes are on the crystal's structure and ground state.", "In our tests on oxides of divalent Mn or Ni, the gap in r²SCAN with a U was mostly too narrow, by up to 1.8 eV.", "r²SCAN+U can choose the wrong magnetic order, or give one to a crystal that really has none."], "structure": {"cell": {"a": 5.719, "b": 13.318, "c": 10.458, "beta": 123.27}, "sites": [["Na", "4e", 0.0532, 0.1645, 0.381], ["Na", "4e", 0.4128, 0.2472, 0.6933], ["Mn", "4e", 0.2189, 0.0802, 0.8822], ["Mn", "4e", 0.4317, 0.0075, 0.2925], ["Si", "4e", 0.1528, 0.6188, 0.4716], ["Si", "4e", 0.2667, 0.6676, 0.9508], ["O", "4e", 0.0204, 0.0598, 0.192], ["O", "4e", 0.042, 0.1648, 0.9762], ["O", "4e", 0.0592, 0.1556, 0.682], ["O", "4e", 0.3406, 0.709, 0.4593], ["O", "4e", 0.3381, 0.6344, 0.1183], ["O", "4e", 0.3932, 0.5392, 0.5917], ["O", "4e", 0.4863, 0.6162, 0.9183]], "relaxed_in": "r²SCAN+U (U = 1.7 eV on Mn)", "starting_structure": "a measured one from the Crystallography Open Database"}, "values": {"mean_charges_e": {"Na": 0.89, "Mn": 1.53, "Si": 3.3, "O": -1.63}, "charges_of_unlike_sites_e": {"O1": -1.61, "O2": -1.63, "O3": -1.62, "O4": -1.71, "O5": -1.62, "O6": -1.6, "O7": -1.62}, "mean_basin_volumes_Å3": {"Na": 8.9, "Mn": 11.8, "Si": 2.8, "O": 17.0}}, "ground_state": {"method": "r²SCAN+U", "program": "our DFT code", "energy_above_hull_meV_per_atom": 3, "magnetic_order": "antiferromagnetic"}, "run_times": {"this_property": ["Our DFT code, r²SCAN+U single point with Bader charges (52 atoms, 60 k-points, spin-polarised): 2.2 min on 16 vCPUs (AMD EPYC)."]}}